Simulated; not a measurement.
{"formula": "BiFe(BO3)2", "space_group": "R-3", "property": "band gap and magnetic moments under pressure", "method": {"name": "r²SCAN+U (U = 2.5 eV on Fe), from cells of slightly less and more volume with the shape and atoms relaxed, at 0 K", "program": "dft", "known_error": "In our tests of r²SCAN on nine mostly stiff crystals without moments, the gap's dE/d ln V was on average 1.0 eV from the measured one and its dE/dP 7 meV per GPa, though a soft crystal's error per GPa can be many times that, and those tests say nothing of a magnet's slopes."}, "notes": ["The slopes leave out spin–orbit coupling, which can change them.", "The remaining notes are on the crystal's structure and ground state.", "In our tests on oxides, the gap in r²SCAN with a U missed measured ones by 0.5 eV on average, and was about as often too wide as too narrow.", "r²SCAN+U can choose the wrong magnetic order, or give one to a crystal that really has none."], "caution": "Some of these results are doubtful; see the notes after them.", "structure": {"cell": {"a": 4.875, "c": 15.823}, "sites": [["Bi", "3a", 0, 0, 0], ["Fe", "3b", 0, 0, 0.5], ["B", "6c", 0, 0, 0.2399], ["O", "18f", 0.0331, 0.4069, 0.9089]], "relaxed_in": "r²SCAN+U (U = 2.5 eV on Fe)", "starting_structure": "a calculated one, made by putting other elements into a structure from the Materials Project or the Crystallography Open Database and relaxing it with the learned potential PET-OMat"}, "values": {"gap_slope_with_pressure_meV_per_GPa": -4.8, "gap_slope_with_log_volume_eV": 0.73, "least_direct_gap_slope_with_log_volume_eV": 0.63, "log_moment_slope_with_log_volume": 0.03, "hydrostatic_bulk_modulus_GPa": 152}, "ground_state": {"method": "r²SCAN+U", "program": "dft", "energy_above_hull_meV_per_atom": 11, "band_gap_eV": 2.28, "band_gap_with_spin_orbit_eV": 2.2, "magnetic_order": "antiferromagnetic"}, "notes_on_the_results": {"notes": ["With 2% less and more volume (steps of 0.02 in ln V), and the shape and atoms relaxed, in the same magnetic order, the pressure changes by +3.16 and −2.92 GPa, which is a bulk modulus of 152 GPa. Each 1% of volume changes a by 0.19% and c by 0.63%.", "The r²SCAN+U gap changes by −18 meV when squeezed and by +11 meV when stretched, so dE/d ln V is 0.73 eV and dE/dP is −4.8 meV per GPa. The two sides differ, so that slope is rough.", "The least direct gap changes by −16 meV when squeezed and by +9 meV when stretched, so its dE/d ln V is 0.63 eV and its dE/dP is −4.2 meV per GPa. The two sides differ, so that slope is rough.", "The integral of the spin density's size, which is 0.49 μB per atom, changes by −0.06% when squeezed and by +0.05% when stretched, so d ln m/d ln V is 0.03.", "A slope of under 1 eV in the volume is within the method's error, so even its sign is unsure."]}, "run_times": {"this_property": ["r²SCAN+U relaxation in a fixed cell, 9 runs (20 atoms, 192 k-points, spin-polarised): from 21 s (3 steps) to 64 s (5 steps) on 16 vCPUs (AMD EPYC), summing to 6.3 min.", "r²SCAN+U single point with band energies, 3 runs (20 atoms, 192 k-points, bands at 94 k-points, spin-polarised): 26 to 38 s each on 16 vCPUs (AMD EPYC), summing to 92 s.", "Together these used 2.1 vCPU-hours."]}}